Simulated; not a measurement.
{"formula": "Sr3CaY3Te8", "space_group": "R-3m", "property": "Bader charges", "method": {"name": "r²SCAN+rVV10, with Bader's analysis of the density", "program": "our DFT code", "known_error": "In our tests on over 100 crystals, our DFT code's and VASP's mean charges of an element differed by 0.01 e in the median, and by about 0.3 e at most, in perchlorates, where our DFT code's match a calculation with all the electrons."}, "notes": ["Sites are numbered by element in the order of the structure's list, and are given only where an element's atoms differ by 0.05 e or more.", "A Bader charge is not an oxidation state: in a salt it's usually smaller, and in an alloy it also counts how the atoms share the space.", "Our own script averages the atoms' charges, and gives any maximum of the density on a bond between two like atoms of a non-metal or metalloid to those atoms.", "Electrons between the atoms, as in an electride, count as an atom's unless the density has a maximum there.", "The values leave out spin–orbit coupling."], "structure": {"cell": {"a": 8.902, "c": 22.539}, "sites": [["Sr", "9d", 0.5, 0, 0.5], ["Ca", "3a", 0, 0, 0], ["Y", "9e", 0.5, 0, 0], ["Te", "6c", 0, 0, 0.2561], ["Te", "18h", 0.1614, 0.8386, 0.5885]], "relaxed_in": "r²SCAN+rVV10", "starting_structure": "a calculated one from the Alexandria database"}, "values": {"mean_charges_e": {"Sr": 1.45, "Ca": 1.45, "Y": 1.83, "Te": -1.41}, "charges_of_unlike_sites_e": {"Te1": -1.46, "Te2": -1.39}, "mean_basin_volumes_Å3": {"Sr": 20.3, "Ca": 14.6, "Y": 16.9, "Te": 48.6}}, "ground_state": {"method": "r²SCAN+rVV10", "program": "our DFT code", "energy_above_hull_meV_per_atom": 41, "magnetic_order": "none"}, "notes_on_the_results": {"notes": ["The remaining notes are on the crystal's structure and ground state.", "The ground state's Fermi level lies about 0.5 eV above a gap of about 1.1 eV, with 1 electron between them for every 15 atoms."]}, "run_times": {"this_property": ["Our DFT code, r²SCAN+rVV10 single point with Bader charges (15 atoms, 6×6×6 k-mesh): 22 s on 16 vCPUs (AMD EPYC)."]}}